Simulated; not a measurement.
{"formula": "CaN2", "space_group": "I4/mmm", "property": "magnetic ground state among collinear orders", "method": {"name": "r²SCAN", "program": "dft", "known_error": "On metals with no moment on V to Ni or in an f shell in our tests, it told rightly whether a magnet has a net moment or is an antiferromagnet in 4 of 7, gave moments to 7 of 18 that have no magnetic order, and made weak magnets' moments several times too large."}, "notes": ["The moments are spins alone, and a site's is that within a sphere whose radius is about 0.4 of its atom's shortest bond."], "caution": "Some of these results are doubtful; see the notes after them.", "values": {"magnetic_order": "antiferromagnetic", "kind_of_order_is_decided_in_this_method": true, "net_moment_μB_per_formula_unit": 0.0, "site_moments_μB": {"N": [0.25, -0.25]}, "list_of_orders": [{"order": "the ground state's order (spins opposed in all of the N–N pairs at 3.06 Å)", "energy_meV_per_magnetic_atom": -39}, {"order": "spins opposed in half of the N–N pairs at 3.06 Å", "energy_meV_per_magnetic_atom": -22}, {"order": "no moments", "energy_meV_per_magnetic_atom": 0}]}, "structure": {"cell": {"a": 3.603, "c": 5.96}, "sites": [["Ca", "2a", 0, 0, 0], ["N", "4e", 0, 0, 0.3943]], "relaxed_in": "r²SCAN", "starting_structure": "a calculated one from the Materials Project"}, "ground_state": {"method": "r²SCAN", "program": "dft", "energy_above_hull_meV_per_atom": 0}, "notes_on_the_results": {"notes": ["By their coarse meshes of k-points, the list's energies can be several meV off.", "Spins are parallel out to 1.26 Å, and opposed in all of the N–N pairs at 3.07 Å and in none at 3.60 Å. The spins form alternating (100) layers, 1.8 Å apart. Only some starts reach its moments, and DFT often gives such a metal moments that the real one lacks, so this one's may not be real.", "This is the lowest state found from five collinear starts. The list's distances and energies, per N, are from rougher runs with fewer k-points, on the structure relaxed from parallel spins. With the two compared states relaxed and with the full k-points, this state lies 43 meV per N below the state without moments.", "The ground state's bands, in r²SCAN, touch or overlap only slightly, and that functional can close a real gap."]}}